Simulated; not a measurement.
{"formula": "Cr2N", "space_group": "P-31m", "property": "relaxed structure and ground state", "method": {"name": "revPBE+D3", "program": "dft", "in_general": "The crystal is relaxed with density functional theory in a plane-wave PAW code, using revPBE+D3, with spin. That is revPBE, a GGA functional, with the D3(BJ) correction for dispersion forces. DFT starts from a learned potential's guess (PET-MAD or PET-OMat) where that lies near the starting structure, and from the starting structure too where the guess goes far. A few collinear magnetic orders are tried wherever a moment survives, and the relaxation keeps the starting symmetry unless such an order lowers it. All this is at 0 K, for perfectly ordered crystals, without zero-point energy, spin–orbit coupling or a Hubbard U."}, "structure": {"cell": {"a": 4.718, "c": 4.4}, "sites": [["Cr", "6k", 0.3307, 0, 0.2482], ["N", "1a", 0, 0, 0], ["N", "2d", "1/3", "2/3", 0.5]], "relaxed_in": "revPBE+D3", "starting_structure": "a measured one from the Crystallography Open Database", "before_relaxation": {"space_group": "P-31m", "cell": {"a": 4.811, "c": 4.477}, "sites": [["Cr", "6k", 0.333, 0, 0.2491], ["N", "1a", 0, 0, 0], ["N", "2d", "1/3", "2/3", 0.5]]}}, "values": {"volume_Å3_per_atom": 9.43, "density_g_per_cm3": 6.93, "formation_energy_eV_per_atom": -0.4, "band_gap_eV": 0.0, "magnetic_order": "antiferromagnetic", "net_spin_moment_μB_per_formula_unit": 0.0, "largest_atomic_spin_moment_μB": 0.71}, "measured": ["Measured at an unlisted temperature: a = 4.811 Å and c = 4.477 Å (Cabana et al., Inorganic Chemistry, 2004; COD 4311894). The relaxed volume is 5.5% smaller. In the measured cell, the relaxed fractional coordinates put every atom within 0.02 Å of its measured place."], "notes_on_the_results": {"notes": ["Relaxed Cr₂N: space group P-31m, 9 atoms in the primitive cell, 9.43 Å³ per atom, 6.93 g/cm³", "Neighbours: Cr has 3 N (1 at 1.90 and 2 at 1.93 Å) and 12 Cr at 2.68 to 2.73 Å. N1 has 6 Cr at 1.90 Å [NCr₆ octahedron]. N2 has 6 Cr at 1.93 Å [NCr₆ octahedron].", "Formation energy: −0.400 eV per atom, from antiferromagnetic bcc Cr (space group Im-3m) and N₂ molecules.", "Magnetism: undecided, since the lowest states are too close to rank with confidence. The results here are for one of them, which is antiferromagnetic, with no net moment. Spins are opposed in 2/3 of the Cr–Cr pairs at 2.68 Å and in 2/3 at 2.71 Å. The spins form alternating (100) layers, 1.4 Å apart. The pairs that N bridges at over 140° are Cr–N–Cr at 3.81 Å (180°) and 3.86 Å (179°), all parallel. The moments within atomic spheres, whose radii are about 0.4 of each atom's shortest bond and so grow with it, are Cr ±0.71 and ±0.68 μB. DFT often gives a metal weak moments that the real one lacks, so these may not be real.", "This is the lowest state found from 20 collinear starts. On the structure relaxed from parallel spins, rougher runs with fewer k-points give the states these energies in meV per Cr, by the share of pairs that are opposed: this order (2/3 of Cr–Cr at 2.66 Å, 2/3 at 2.71 Å and none of bridged Cr–Cr at 3.84 Å), −1.6; all of Cr–Cr at 2.66 Å, none at 2.71 Å and all of bridged Cr–Cr at 3.84 Å (0.3 μB on only 2/3 of the Cr), −0.4; 2/3 of Cr–Cr at 2.66 Å, none at 2.71 Å and 2/3 of bridged Cr–Cr at 3.84 Å (0.2 μB on Cr), −0.4; no moments, 0. With each relaxed and with the full k-points, this state lies 3.0 meV per Cr below the state without moments.", "This order strains the crystal by up to 0.4% and shifts atoms by up to 0.02 Å, which is averaged out in the structure above.", "Band gap (revPBE+D3): none, so it is a metal. The density of states at the Fermi level, averaged over about 0.1 eV, is 0.97 per eV per atom."]}, "run_times": {"this_calculation": ["revPBE+D3 single point, 17 runs: from 13 s (9 atoms, 150 k-points, spin-polarised) to 87 s (9 atoms, 8×8×8 k-mesh, spin-polarised, light settings) on 4 vCPUs, summing to 11 min.", "revPBE+D3 single point, 5 runs (spin-polarised): from 9 s to 40 s (both of those: 18 atoms, 256 k-points, light settings) on 16 vCPUs, summing to 1.8 min.", "revPBE+D3 relaxation, 7 runs (spin-polarised): from 7 s (9 atoms, 576 k-points, 5 steps) to 87 s (18 atoms, 240 k-points, 12 steps) on 16 vCPUs, summing to 3.1 min.", "revPBE+D3 single point (18 atoms, 256 k-points, spin-polarised, light settings): 24 s on 16 vCPUs (Intel Xeon).", "revPBE+D3 single point (9 atoms, 8×8×8 k-mesh, spin-polarised, light settings): 1.8 min on 4 vCPUs (AMD EPYC).", "revPBE+D3 single point with band energies (18 atoms, 600 k-points, bands at 386 k-points, spin-polarised): 42 s on 16 vCPUs (AMD EPYC).", "s-dftd3, D3 dispersion energies at several volumes (9 atoms): 2 s on 4 vCPUs (Intel Xeon).", "Together these used 2.4 vCPU-hours."]}}